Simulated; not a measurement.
{"formula": "CsFeCl3·2H2O", "space_group": "Pcca", "property": "orbital make-up of the electronic states", "method": {"name": "r²SCAN+U (U = 2.5 eV on Fe), with Löwdin's projections of the states", "program": "our DFT code", "known_error": "In our tests on eleven compounds of Cr to Ni, VASP's U, which acts on other orbitals than our DFT code's, gave the d states 1 to 9 points more of the valence edge, in one made the lowest empty state another band's, and moved the d states' centre up by up to 0.4 eV and the anion's p down by up to 0.6 in the five where those were compared, while another choice of orbitals often changes a share by 10 to 60% of itself."}, "notes": ["Our DFT code projects the states on free atoms' orbitals, made orthogonal by Löwdin's method, and our own script averages over energy, so counts and shares are approximate.", "A shell's centre is the mean energy of the middle 80% of its filled states, over all its element's atoms, and its marks are the means around their 10% and 90% points. Its count includes its share of the bonds, so a formally empty shell has one too.", "What a shell has below the lowest energy that is counted, as in the 2s bands of N, O and F, is left out, so its count can be short.", "Energies are from the valence-band top, and states are counted down to −12 eV, or −17 for Cs 5p. A shell may have gaps between its marks, so its centre is a mean and needn't be a level. Weight in a distant band can pull a mark far out, and the centre too.", "The U lowers the filled states of the shell that it acts on and raises the empty ones, so these figures depend on its size.", "The shares of the highest filled and the lowest empty state are means over any states that are degenerate with them. Those within 0.3 eV can differ, since a flatter band nearby can outweigh that state.", "The rest of the states lies in shells that aren't named, such as most elements' outer s, or in no orbital, as between the atoms. Most metals' empty p shells aren't projected on, so their neighbours' counts and shares take in part of that weight.", "The empty d shell of Cs isn't projected on, so the other atoms' shares take in part of that weight.", "These states are calculated without spin–orbit coupling, which would split Cs 5p.", "The remaining notes are on the crystal's structure and ground state.", "In our tests on five chlorides and bromides, the gap in r²SCAN with a U was up to 1.5 eV too narrow.", "r²SCAN+U can choose the wrong magnetic order, or give one to a crystal that really has none."], "caution": "The crystal's structure or ground state is in some doubt; see the notes after the results.", "values": {"filled_shells": {"Cs 5p": {"electrons_per_atom": 6.0, "centre_eV": -7.42, "lower_mark_eV": -7.5, "upper_mark_eV": -7.2}, "Fe 3d": {"electrons_per_atom": 6.2, "centre_eV": -3.35, "lower_mark_eV": -5.5, "upper_mark_eV": -0.3}, "O 2p": {"electrons_per_atom": 5.0, "centre_eV": -5.64, "lower_mark_eV": -8.9, "upper_mark_eV": -2.7}, "H 1s": {"electrons_per_atom": 0.4, "centre_eV": -8.34, "lower_mark_eV": -9.0, "upper_mark_eV": -4.5}, "Cl 3p": {"electrons_per_atom": 5.7, "centre_eV": -2.47, "lower_mark_eV": -4.0, "upper_mark_eV": -1.6}}, "shares_within_0.3_eV_of_the_valence_band_top_percent": {"Fe 3d": 85, "Cl 3p": 13, "the rest": 1}, "shares_within_0.3_eV_of_the_conduction_band_bottom_percent": {"Fe 3d": 93, "Cl 3p": 3, "H 1s": 1, "the rest": 3}, "shares_of_the_highest_filled_state_percent": {"Fe 3d": 81, "Cl 3p": 17, "O 2p": 1, "the rest": 1}, "shares_of_the_lowest_empty_state_percent": {"Fe 3d": 93, "Cl 3p": 3, "O 2p": 1, "the rest": 3}}, "structure": {"cell": {"a": 8.953, "b": 7.286, "c": 11.382}, "sites": [["Cs", "4d", 0.25, 0, 0.1465], ["Fe", "4c", 0, 0.4727, 0.25], ["O", "8f", 0.0688, 0.3141, 0.867], ["H", "8f", 0.0214, 0.3132, 0.9443], ["H", "8f", 0.1764, 0.3063, 0.881], ["Cl", "4e", 0.25, 0.5, 0.1512], ["Cl", "8f", 0.088, 0.2322, 0.3896]], "relaxed_in": "r²SCAN+U (U = 2.5 eV on Fe)", "starting_structure": "a measured one, of the deuterated compound, from the Crystallography Open Database"}, "ground_state": {"method": "r²SCAN+U", "program": "our DFT code", "energy_above_hull_meV_per_atom": 0, "magnetic_order": "antiferromagnetic"}, "notes_on_the_results": {"notes": ["The highest energy at which Cs 5p holds most of the states is −7.31 eV, and the next band begins 0.55 eV above that.", "The remaining notes are on the crystal's structure and ground state.", "The electrons with a U may settle in several states, and this is the lowest that a search found in this cell."]}, "run_times": {"this_property": ["Our DFT code, r²SCAN+U single point with density of states (44 atoms, 36 k-points, 280-point k-mesh for the density of states, spin-polarised): 6.2 min on 16 vCPUs (AMD EPYC)."]}}